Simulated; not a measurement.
{"formula": "Ti3Si2", "space_group": "P4/mbm", "property": "optical response and colour of a metal", "method": {"name": "r²SCAN", "program": "dft", "known_error": "In our tests on 21 metals, its reflectance near 633 nm missed the measured one by 4 percentage points in the median, but by 19 to 28 in copper, TiN and AuAl₂, and in an earlier test by 38 in VN."}, "notes": ["The spectrum is that of independent particles, without local fields or spin–orbit coupling. The free electrons' damping isn't calculated, but taken as 0.1 eV. The transitions between bands are smeared by 0.1 eV, and their lifetimes, which would smooth peaks and dips, are left out.", "A reflectance is a flat surface's at normal incidence, and the colour is that of its mirror reflection in daylight. They and ε are means over polarisations. The film is free-standing and has that mean ε, and the sunlight is AM1.5G. The sphere is far smaller than the wavelength, and a value for a range is a mean over photon energy.", "The lowest plasmon is taken as the first energy at which ε₁ rises through zero with an ε₂ under 2, or under 5 if that zero is sharp. The strongest peak of energy loss can lie far higher. Over 8 eV ε₁ often grazes zero, so the plasmon can be many eV wide, and another zero could have counted. Its energy hasn't been tested against measurement."], "structure": {"cell": {"a": 6.669, "c": 3.403}, "sites": [["Ti", "2a", 0, 0, 0], ["Ti", "4h", 0.1722, 0.6722, 0.5], ["Si", "4g", 0.3734, 0.8734, 0]], "relaxed_in": "r²SCAN", "starting_structure": "a calculated one from the Open Quantum Materials Database"}, "values": {"unscreened_plasma_energy_of_free_electrons_eV": 3.46, "least_unscreened_plasma_energy_over_polarisations_eV": 2.94, "polarisation_of_plasmon_and_onset": "along c", "lowest_plasmon_eV": 18.55, "interband_onset_eV": null, "reflectance_percent": {"450 nm": 47, "550 nm": 47, "633 nm": 50, "650 nm": 50}, "permittivity_at_633_nm": {"ε1": 3.0, "ε2": 19}, "interband_ε2": {"0.5 eV": 39, "0.75 eV": 35, "1 eV": 32, "1.25 eV": 24, "1.5 eV": 21, "2 eV": 18, "3 eV": 15, "5 eV": 9.1}, "colour_CIELAB": {"L*": 75, "a*": 3, "b*": 1, "C*": 3}, "sunlight_absorbed_by_an_opaque_piece_percent": 47, "daylight_through_a_10_nm_film_percent": 27, "width_of_hyperbolic_range_eV": 0.0, "absorption_of_a_small_sphere_in_water_um2_per_um3": {"400 to 700 nm": 14, "700 to 1350 nm": 5.6}, "mean_interband_ε2_from_800_to_2500_nm": 29}, "ground_state": {"method": "r²SCAN", "program": "dft", "energy_above_hull_meV_per_atom": 13, "magnetic_order": "none"}, "notes_on_the_results": {"notes": ["The free electrons' plasma energy is 3.46 eV (2.9 across c and 4.3 along c). The plasmon is given for light polarised along c, where the crystal conducts best. That polarisation's ε₁ first rises through zero at 0.93 eV, but with an ε₂ of 23 that is too damped to count as a plasmon. The lowest zero that is sharp, or has little loss, is the plasmon at 18.55 eV.", "Up to 8 eV, the mean ε₂ of the transitions between bands has a local peak of 11 at 5.5 eV. For light polarised along c, the ε₂ of the transitions between bands is already over 1 at 0.3 eV, the lowest energy that is looked at, so no onset is given. A clear window, in which it stays under 1 just above the plasmon, is looked for only where the plasmon lies under 5 eV.", "At 633 nm, depending on the polarisation, it reflects 49% across c and 51% along c, a contrast of 2 points.", "The absorption of a small sphere of it in water has no strong, clear peak between 0.5 and 5 eV, but rises to 40 μm² per μm³ by 5 eV. The sphere's plasmon needs ε₁ near −3.5 and a small ε₂.", "From 5.58 eV to 6.02 eV, ε₁ is negative for one polarisation and positive for another, and that is the widest of several such stretches. But to count as hyperbolic it has to be larger in size than ε₂ in both, and no such range is 0.05 eV wide. Within that stretch it comes nearest at 5.67 eV, where ε is 0.99 + 10i across c and −1.2 + 12i along c."]}, "run_times": {"this_property": ["r²SCAN single point with independent-particle optics (10 atoms, 400 k-points, 77 empty bands): 15 min on 4 vCPUs (Intel Xeon 6975P-C)."]}}